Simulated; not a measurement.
{"step": "O2* → 2 O*", "covered_by": "O*, 18 in the cell, or 16.7 a nm²", "face": "RuAl(100)", "about": "Part of a network of reactions for the thermal atomic layer deposition of RuAl on itself. The slab was cut from the crystal at rev-vdW-DF2's lattice (a = 2.993 Å), and is 8.8 Å thick, with its lowest 57% of atoms held and Al outermost. In rev-vdW-DF2 it had the lowest surface energy of 8 endings of 5 low-index faces that aren't polar, each in its smallest cell, at chemical potentials midway between those of the film's equilibria with its two neighbouring solids. In rev-vdW-DF2's tests of this slab with Cl, CO and an adatom, a finer k-mesh than the energies' moved an energy of adsorption by up to 0.02 eV (0.9%), a wider cell (where the site was the same) by 0.02 eV (0.9%), and more held layers by 0.02 eV (1.2%), where the percentages are of those energies' mean size.", "method": "Plane-wave PAW DFT in our DFT code. rev-vdW-DF2 made the structures and vibrations, from starts that learned potentials proposed, and r²SCAN+rVV10, optB88-vdW and RPBE are single points on those structures. optB88-vdW is close kin to rev-vdW-DF2, so their agreement shows little. RPBE has no dispersion, so it binds large fragments too weakly, to the slab and to each other. A star marks what is adsorbed. Energies are electronic, with no zero-point energy unless they say so. PET-MAD ran with D3 dispersion. The slab is Al48Ru36, with its lowest 48 atoms held, in a cell of 1.07 nm² by 25 Å, with a dipole correction. Its k-mesh is 2×2 shifted for structures and 3×3 for energies, which are extrapolated from a Gaussian smearing of 0.2 eV. Each energy had a search for lower electronic states. rev-vdW-DF2's also tested for a magnet, and the other methods have spin only where it found one. In a bond or a structure the slab's atoms are marked (s) and the layer's (l), and z is from the slab's highest atom under the layer alone. Atoms count as bonded within 1.22 times the sum of their covalent radii plus 0.1 Å, and hollows of different stacking aren't told apart. Wavenumbers are with the slab held still, so by the reduced mass the stretch of a bond to one of its atoms is too low, by up to about half where that atom is much the lighter. The layer is held still too, so the stretch of a heavy atom's bond to one of its light atoms can be several times too low. The layer's copies are spectators, and whatever the equation names is added to them. Every structure has that same count, which stay whole on the slab but are arranged anew, and its energy is taken against the layer alone, as its own search arranged it, which needn't be the lowest way. What is added can squeeze the spectators into the rest of a small cell, which can cost more than on a wide face at this coverage. Only a metal atom that is added, bare or in a complex, may bond to spectators, and not if one of its ligands is their like. Any other bond to one counts as another species, and so as another step. Whether such a layer would form, or last at a process's temperature, isn't tested here. Each reactant and product is at its lowest found, in a cell of its own with the whole layer. But O2* was sought by landing the free molecule, so a lower form may lie behind a barrier. A path may pass through such a form, and the values still count from the given one.", "the_layer_alone_in_rev-vdW-DF2": {"copies_by_their_bonds": {"O to 2 Al and 2 Ru": 6, "O to 2 Al": 6, "O to 3 Al and 1 Ru": 6}, "copies_under_a_slab_atom": 6, "it_rebuilds_the_face": "It moves atoms of the slab by up to about 1.1 Å."}, "search": "The learned potential PET-MAD began 36 scans and 80 guesses with the bonds half made, tried tops in 144 further arrangements of the spectators, and refined the lowest. DFT tried 2 of its lowest paths, and a lower one may exist. Moves between sites, of the spectators too, are taken to be faster than the step.", "known_errors": ["Against 15 barriers of small molecules on Ru, Rh, Ir and NiAl, derived from measurements (three are those of functionals that match molecular beams, one of them RPBE), the mean absolute error was 0.41 eV (46% of the mean size) in rev-vdW-DF2, 0.50 (55%) in r²SCAN+rVV10, 0.35 (39%) in optB88-vdW and 0.16 (18%) in RPBE. On average rev-vdW-DF2 put the 7 from the gas 0.56 eV (77%) too low, the 5 splittings on the surface 0.29 eV (31%) too low and the 3 recombinations 0.28 eV (22%) too high. In rev-vdW-DF2, 29 differences between them of over 0.2 eV (0.87 on average) were 58% off, and 86% had the right sign. So rev-vdW-DF2 missed our pass mark (0.2 eV and 25%, with differences under 50% off and 85% right in sign). RPBE met it. Trends between faces are barely tested. No measured case had a halogen, a precursor or a large ligand, or was on Mo or a silicide.", "That check is of clean faces. Among spectators only two values were checked, water's binding among O on Ru and CO's barrier to burning among O on Rh (with 0.44 of a layer, against the measured 0.5), and the mean absolute error was 0.18 eV (20% of the mean size) in rev-vdW-DF2, 0.33 (37%) in r²SCAN+rVV10, 0.18 (21%) in optB88-vdW and 0.27 (30%) in RPBE. These are too few for a pass.", "A lower arrangement may exist. A fragment that is no step's reactant has seldom had such a start.", "Of 161 random states and tops on covered faces, a search twice as long from another seed found one lower by over 0.1 eV for 29 (18%), by 1.12 eV at most, and only a higher one for 25. It found one for 1 of the 2 that had none.", "In 14 random cases with no spin in the narrower cells, VASP's r²SCAN+rVV10 gave the saddles' heights over their two ends within 0.008 eV of this program's on average (1.0% of their mean size), and 0.04 eV at worst."], "outcome": "In DFT a rough band between a minimum of the reactants and one of the products showed no saddle above both, so the top is the highest minimum on it.", "top_above_the_reactants_eV": {"covered": {"r²SCAN+rVV10": 0.37, "optB88-vdW": 0.25, "RPBE": 0.23}, "clean": {"rev-vdW-DF2": 0.05, "r²SCAN+rVV10": 0.07, "optB88-vdW": 0.05, "RPBE": 0.08}}, "top_above_the_free_molecule_eV": {"covered": {"rev-vdW-DF2": -2.35, "r²SCAN+rVV10": -2.59, "optB88-vdW": -2.62, "RPBE": -1.14, "range": "1.48 eV, 68% of their mean size (0.27 eV without RPBE)", "signs": "agree"}, "clean": {"rev-vdW-DF2": -3.38, "r²SCAN+rVV10": -3.12, "optB88-vdW": -3.55, "RPBE": -2.81}}, "top_above_the_products_eV": {"covered": {"r²SCAN+rVV10": 8.85, "optB88-vdW": 8.33, "RPBE": 8.73}, "clean": {"rev-vdW-DF2": 3.69, "r²SCAN+rVV10": 3.75, "optB88-vdW": 3.82, "RPBE": 3.56}}, "reaction_energy_eV": {"covered": {"r²SCAN+rVV10": -8.48, "optB88-vdW": -8.08, "RPBE": -8.5, "signs": "agree"}, "clean": {"rev-vdW-DF2": -3.64, "r²SCAN+rVV10": -3.68, "optB88-vdW": -3.77, "RPBE": -3.48}}, "rise_of_the_top_from_the_clean_face_eV": {"r²SCAN+rVV10": 0.53, "optB88-vdW": 0.93, "RPBE": 1.67, "signs": "agree"}, "rates": {"about": "By transition-state theory, at kT/h over the highest in free energy of the top and the two sides, with no tunnelling, diffusion or count of equivalent paths. Where two fragments meet, a constant is per site, and is to be multiplied by both coverages. The adsorbate's atoms vibrate harmonically on a rigid slab, with imaginary modes and those under 50 cm⁻¹ raised to that, which understates the entropy of what is loosely bound. They leave out the layer's own vibrations and the entropy of its arrangements.", "°C": [200, 300, 400], "forward": {"rev-vdW-DF2_zero_point_change_to_the_top_eV": -0.01, "rev-vdW-DF2_prefactor_over_the_top_at_300_°C_per_s": "1.5e+13", "log10_rate_constant_per_s": {"rev-vdW-DF2": [10.5, 11.0, 11.4], "r²SCAN+rVV10": [9.3, 10.1, 10.6], "optB88-vdW": [10.6, 11.1, 11.5], "RPBE": [10.8, 11.3, 11.6], "range": [1.5, 1.2, 1.0], "range_without_RPBE": [1.3, 1.0, 0.9]}}, "backward": {"rev-vdW-DF2_zero_point_change_to_the_top_eV": -0.04, "rev-vdW-DF2_prefactor_over_the_top_at_300_°C_per_s": "2.1e+13", "log10_rate_constant_per_s": {"rev-vdW-DF2": [-74.4, -59.0, -48.2], "r²SCAN+rVV10": [-80.6, -64.1, -52.5], "optB88-vdW": [-75.1, -59.6, -48.7], "RPBE": [-79.4, -63.1, -51.7], "range": [6.2, 5.1, 4.3], "range_without_RPBE": [6.2, 5.1, 4.3]}}, "from_the_gas": {"about": "Of an ideal gas that is trapped at every collision, and then either leaves or takes this step, on 15 sites a nm². It assumes a free way to where the path begins, which may be a ready hole in the layer, so the real chance may be orders of magnitude lower.", "collisions_per_site_and_s_at_10_Pa": [14000.0, 13000.0, 12000.0], "log10_chance_per_collision_if_the_way_in_is_free": {"rev-vdW-DF2": [0.0, 0.0, 0.0], "r²SCAN+rVV10": [0.0, 0.0, 0.0], "optB88-vdW": [0.0, 0.0, 0.0], "RPBE": [0.0, 0.0, 0.0], "range": [0.0, 0.0, 0.0], "range_without_RPBE": [0.0, 0.0, 0.0]}}}, "in_rev-vdW-DF2": {"apart": {"O2*": "O to 2 Al (×2)", "O*": "O to 2 Al"}, "along_the_path": {"before": {"eV_against_the_top_on_the_structures_mesh": 0.0, "parting_O1–O2_Å": 1.58, "bonded": "O to 2 Al (×2)"}, "top": {"eV_against_the_top_on_the_structures_mesh": 0.0, "parting_O1–O2_Å": 1.58, "bonded": "O to 2 Al (×2)"}, "after": {"eV_against_the_top_on_the_structures_mesh": -4.16, "parting_O1–O2_Å": 2.7, "bonded": "O to 2 Al and 2 Ru; O to 2 Al"}}, "at_the_top": {"bonds_to_the_slab_Å": {"O1–Al(s)": [1.88, 1.97], "O2–Al(s)": [1.83, 1.85]}, "own_bonds_Å": {"O1–O2": 1.58}, "bader_charge_e": -1.8, "bader_charges_e": {"O1": -0.85, "O2": -0.95}, "work_function_eV": {"the_layer_alone": 5.58, "with_it": 5.8}, "wavenumbers_cm-1": "237 293 364 409 527 603", "to_the_nearest_spectators_Å": ["O1–O(l) 2.55", "O1–O(l) 2.58", "O2–O(l) 2.75"], "structure_Å": "O1 0.00 0.00 0.84; O2 0.14 -1.55 1.08; Al(s) -1.01 -1.11 -0.29; Al(s) 1.62 0.86 0.14; Al(s) 1.71 -2.25 0.45; O(l) 2.51 -0.35 1.09; O(l) 0.57 2.36 -0.06; O(l) -1.47 -2.86 -0.71"}}, "notes": ["On the clean face, the saddle's mode hardly changes the reacting O–O distance, so it's mainly another motion, such as a turn, a slide or an approach to the slab."], "doubts": ["The barrier to getting through the layer from the gas has no estimate here, and may be what limits this step.", "Some of these results are doubtful; see the notes after them."], "notes_on_the_results": {"doubts": ["O2*, with the layer, moves an atom of the slab by about 1.75 Å, so it doesn't simply lie on the face as that was cut.", "On PET-MAD 11 of 56 starts of O2* broke up, so it may split where it reaches the slab, as most of those starts put it in a ready hole in the layer. Its state is only the lowest that stayed whole.", "On PET-MAD 24 of 40 starts of O2* on the clean face broke up, so it may split as it lands. Its state is only the lowest that stayed whole.", "O*, with the layer, moves an atom of the slab by about 1.69 Å, so it doesn't simply lie on the face as that was cut.", "The top, with the layer, moves an atom of the slab by about 1.59 Å, so it doesn't simply lie on the face as that was cut."]}, "run_times": ["a search for a fragment's layers with the learned potential PET-MAD (109 atoms): 3,048 s on 16 vCPUs (AMD EPYC).", "anneals by molecular dynamics, and relaxations with a learned potential, and not DFT (102 atoms): 70 s on one shared H100.", "relaxations with a learned potential, and not DFT (102 atoms): 1 s on one shared H100.", "rev-vdW-DF2 relaxation of a slab in our DFT code, 2 runs (102 atoms): 47 to 107 s each on 16 vCPUs (AMD EPYC).", "rev-vdW-DF2 single point on a slab in our DFT code, with a search for lower electronic states, 5 runs (102 to 104 atoms): 25 to 260 s each on 16 vCPUs (AMD EPYC, Intel Xeon).", "a search for a fragment's poses with the learned potential PET-MAD (86 atoms): 239 s on 16 vCPUs (AMD EPYC).", "a search for a step's saddles with the learned potential PET-MAD, 2 runs (86 to 104 atoms): 549 to 4,103 s each on 16 vCPUs (AMD EPYC, Intel Xeon).", "a search for a fragment's poses among spectators with the learned potential PET-MAD (104 atoms): 1,229 s on 16 vCPUs (AMD EPYC).", "rev-vdW-DF2 search for a saddle and its ends in our DFT code, with the learned potential PET-MAD choosing the steps (104 atoms): 1,060 s on 16 vCPUs (AMD EPYC).", "r²SCAN+rVV10 single point on a slab in our DFT code, with a search for lower electronic states, 3 runs (102 to 104 atoms): 131 to 535 s each on 16 vCPUs (AMD EPYC, Intel Xeon).", "optB88-vdW single point on a slab in our DFT code, with a search for lower electronic states, 3 runs (102 to 104 atoms): 35 to 114 s each on 16 vCPUs (AMD EPYC, Intel Xeon).", "RPBE single point on a slab in our DFT code, with a search for lower electronic states, 3 runs (102 to 104 atoms): 28 to 38 s each on 16 vCPUs (AMD EPYC).", "rev-vdW-DF2 force constants of an adsorbate by finite differences in our DFT code (104 atoms): 134 s on 16 vCPUs (AMD EPYC)."]}